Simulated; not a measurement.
{"material": "amorphous Ta₂O₅ on InP", "family": "amorphous insulators on silicon, germanium and other cubic channels", "design": {"channel": "InP", "host": "Ta", "guest": "Ta", "share": 0.1, "nitrogen": 0}, "what": "one periodic stack of amorphous Ta₂O₅ and InP(001), with two interfaces", "formula": "In48Ta38O107P40", "method": "A stack is periodic, with two abrupt interfaces on InP(001), and has no native oxide, interlayer, hydrogen or fixed charge. Both of the channel's faces end in In. The insulator has just enough extra anions to take the electrons of the faces' cut bonds. The insulator was melted and quenched between the faces by the learned potential PET-MAD, with every mass set to 25 u, under restraints that keep the channel whole, its back bonds free of anions, the anions apart and the film unpolarised. Then r²SCAN relaxed it for up to about eight steps at one k-point, with the channel's inner planes held, and lined up the two sides by the potentials at their atoms. The insulator's edges are medians over 6 cells of the glass alone, which PET-MAD quenched and r²SCAN relaxed. They are from PBE0 with 1/ε∞ of exact exchange, in one snapshot of PET-MAD's zero-point and 300 K vibrations. The channel's edges are HSE06's at r²SCAN's lattice, with the valence edge raised as spin–orbit coupling raises r²SCAN's. The code is our DFT code, but for the channel's lattice and spin–orbit shift and the glass's ε∞, which are VASP's.", "check_against_measurements": {"summary": "This method failed its check, against internal photoemission from one group on 12 channels and photoemission from seven groups on silicon. Between channels, a change in the insulator's conduction edge over the channel's valence edge was 0.68 eV off (root mean square), where 0.5 was allowed and predicting no change gives 0.70. A change of insulator was 0.69 eV off for electrons, against 0.64, and 0.87 for holes, against 0.92. Without silica, both were about twice as far off as predicting no change. Against internal photoemission, the conduction edges of insulators other than silica lay 0.5 eV too low on silicon, on average, and 0.5 eV too high on germanium. Barriers for holes were 0.7 eV too high on average, and Al₂O₃'s and HfO₂'s on silicon 0.9 to 2.3 eV too high. Nine of the alloy channels weren't compared, SiGe among them. The channel's gap, which the barrier for electrons subtracts, is unchecked, as are the density, the permittivity and the bonds.", "properties": {}}, "caveats": ["The potential feels no long-range field, and it sets where the ions near the interface end up, and so the interface's dipole. Melting eight pairs again in r²SCAN moved their mean barriers by up to 0.7 eV, and the standard errors leave that out.", "A stack has a gap if r²SCAN gives it over 0.3 eV at its one k-point. The others are averaged in, and the mean is unsound if they are the majority.", "By our own rule, a cell is partly crystallised if its cations' strongest Bragg peak is over half a perfect crystal's. Glassy ones have 0.15 to 0.4 of it, and some lie between.", "The hybrid's gaps of these glasses can miss those of real films by about 2 eV either way. Silica's is 9.9 eV against a measured 8.9 (Afanas'ev and Stesmans, 2000)."], "this_stack": {"electron_barrier_ev": 2.108, "hole_barrier_ev": 2.242, "r2scan_gap_at_one_k_point_ev": 1.788}, "mean_of_all_stacks": {"electron_barrier_ev": 1.889, "hole_barrier_ev": 2.46, "percent_with_a_gap": 100.0}, "partly_crystallised": false, "strongest_bragg_peak_of_the_cations": 0.254, "mean_atom_of_the_channel_faces": {"bonds_to_insulator_anions": 2.312, "bonds_to_insulator_cations": 0.062, "bonds_along_the_face": 0.0, "share_with_under_four_bonds": 0.0}, "largest_force_left_ev_angstrom": 0.052, "quench_ps": 13.8, "structure_from_learned_potential": {"lattice_angstrom": [[11.81, 0.0, 0.0], [0.0, 11.81, 0.0], [0.0, 0.0, 32.68]], "sites_fractional": [["In", 0.0082, 0.9894, 0.4568], ["In", 0.2354, 0.2074, 0.4475], ["In", 0.0509, 0.5151, 0.4515], ["In", 0.2434, 0.7527, 0.4456], ["In", 0.5131, 0.0019, 0.4571], ["In", 0.7394, 0.2527, 0.4567], ["In", 0.5034, 0.4795, 0.4604], ["In", 0.7926, 0.7561, 0.4457], ["P", 0.1402, 0.3655, 0.4064], ["P", 0.3861, 0.1099, 0.4047], ["P", 0.119, 0.8779, 0.4022], ["P", 0.3798, 0.6176, 0.4103], ["P", 0.6239, 0.3769, 0.4073], ["P", 0.8774, 0.1287, 0.4124], ["P", 0.6408, 0.877, 0.4093], ["P", 0.8927, 0.6065, 0.4053], ["In", 0.9968, 0.2495, 0.3631], ["In", 0.2507, 0.9981, 0.3601], ["In", 0.9984, 0.7475, 0.3599], ["In", 0.2567, 0.5019, 0.3611], ["In", 0.4992, 0.2497, 0.3619], ["In", 0.7562, 0.0074, 0.3627], ["In", 0.5042, 0.7515, 0.3642], ["In", 0.7502, 0.499, 0.3614], ["P", 0.125, 0.125, 0.3162], ["P", 0.375, 0.375, 0.3162], ["P", 0.125, 0.625, 0.3162], ["P", 0.375, 0.875, 0.3162], ["P", 0.625, 0.125, 0.3162], ["P", 0.875, 0.375, 0.3162], ["P", 0.625, 0.625, 0.3162], ["P", 0.875, 0.875, 0.3162], ["In", 0.0, 0.0, 0.271], ["In", 0.25, 0.25, 0.271], ["In", 0.0, 0.5, 0.271], ["In", 0.25, 0.75, 0.271], ["In", 0.5, 0.0, 0.271], ["In", 0.75, 0.25, 0.271], ["In", 0.5, 0.5, 0.271], ["In", 0.75, 0.75, 0.271], ["P", 0.125, 0.375, 0.2259], ["P", 0.375, 0.125, 0.2259], ["P", 0.125, 0.875, 0.2259], ["P", 0.375, 0.625, 0.2259], ["P", 0.625, 0.375, 0.2259], ["P", 0.875, 0.125, 0.2259], ["P", 0.625, 0.875, 0.2259], ["P", 0.875, 0.625, 0.2259], ["In", 0.0, 0.25, 0.1807], ["In", 0.25, 0.0, 0.1807], ["In", 0.0, 0.75, 0.1807], ["In", 0.25, 0.5, 0.1807], ["In", 0.5, 0.25, 0.1807], ["In", 0.75, 0.0, 0.1807], ["In", 0.5, 0.75, 0.1807], ["In", 0.75, 0.5, 0.1807], ["P", 0.125, 0.125, 0.1355], ["P", 0.375, 0.375, 0.1355], ["P", 0.125, 0.625, 0.1355], ["P", 0.375, 0.875, 0.1355], ["P", 0.625, 0.125, 0.1355], ["P", 0.875, 0.375, 0.1355], ["P", 0.625, 0.625, 0.1355], ["P", 0.875, 0.875, 0.1355], ["In", 0.9955, 0.006, 0.0914], ["In", 0.2545, 0.2501, 0.0877], ["In", 0.0001, 0.5014, 0.0919], ["In", 0.2487, 0.7505, 0.0907], ["In", 0.4905, 0.0114, 0.0902], ["In", 0.7423, 0.2547, 0.0892], ["In", 0.4976, 0.5023, 0.0879], ["In", 0.7501, 0.7472, 0.09], ["P", 0.13, 0.3913, 0.0454], ["P", 0.3859, 0.139, 0.0408], ["P", 0.1246, 0.8831, 0.049], ["P", 0.3615, 0.6227, 0.0414], ["P", 0.6325, 0.3873, 0.0401], ["P", 0.8728, 0.1329, 0.0452], ["P", 0.6177, 0.8781, 0.0492], ["P", 0.8828, 0.6264, 0.0453], ["In", 0.0101, 0.2572, 0.0042], ["In", 0.244, 0.0113, 0.0048], ["In", 0.0006, 0.7668, 0.0032], ["In", 0.1995, 0.5472, 0.9933], ["In", 0.5089, 0.2951, 0.9853], ["In", 0.7561, 0.9896, 0.0073], ["In", 0.4748, 0.7746, 0.0058], ["In", 0.798, 0.4759, 0.9986], ["Ta", 0.3564, 0.1543, 0.8582], ["O", 0.9252, 0.381, 0.9682], ["O", 0.5977, 0.152, 0.971], ["O", 0.8808, 0.9691, 0.6133], ["O", 0.816, 0.3562, 0.7881], ["Ta", 0.8354, 0.9799, 0.5533], ["O", 0.7205, 0.9814, 0.9447], ["O", 0.6789, 0.1439, 0.8205], ["Ta", 0.295, 0.7476, 0.7105], ["O", 0.972, 0.681, 0.8529], ["Ta", 0.9851, 0.6611, 0.7183], ["O", 0.2667, 0.0133, 0.7581], ["Ta", 0.0758, 0.6943, 0.9], ["O", 0.4347, 0.791, 0.8899], ["O", 0.8139, 0.3846, 0.5758], ["O", 0.4968, 0.1705, 0.8844], ["O", 0.9033, 0.7564, 0.7513], ["O", 0.1806, 0.6348, 0.8479], ["O", 0.8886, 0.016, 0.5022], ["O", 0.3545, 0.8867, 0.5577], ["Ta", 0.9133, 0.4435, 0.5307], ["O", 0.4768, 0.6052, 0.5034], ["Ta", 0.1505, 0.7024, 0.6263], ["Ta", 0.5089, 0.4426, 0.8781], ["O", 0.3934, 0.8588, 0.7307], ["O", 0.9326, 0.7857, 0.6769], ["O", 0.4977, 0.3211, 0.654], ["O", 0.5641, 0.7765, 0.5728], ["O", 0.5984, 0.1621, 0.4816], ["O", 0.3845, 0.5602, 0.8842], ["O", 0.5998, 0.5821, 0.8779], ["O", 0.9813, 0.5695, 0.9175], ["O", 0.0552, 0.5939, 0.7666], ["O", 0.2283, 0.7711, 0.8997], ["O", 0.9346, 0.2458, 0.7246], ["Ta", 0.979, 0.9207, 0.6538], ["O", 0.3284, 0.0023, 0.8734], ["O", 0.8284, 0.0117, 0.7896], ["Ta", 0.7509, 0.2565, 0.8536], ["O", 0.4382, 0.2193, 0.5766], ["O", 0.6802, 0.9704, 0.5481], ["O", 0.1289, 0.1555, 0.6325], ["O", 0.4433, 0.4251, 0.7282], ["O", 0.2463, 0.1716, 0.9037], ["O", 0.1224, 0.6587, 0.4808], ["O", 0.0791, 0.2727, 0.9223], ["Ta", 0.4459, 0.5231, 0.7757], ["O", 0.9481, 0.0488, 0.9368], ["O", 0.8988, 0.8296, 0.5504], ["O", 0.4123, 0.2133, 0.7391], ["O", 0.9958, 0.8683, 0.8113], ["Ta", 0.8818, 0.7378, 0.8098], ["O", 0.9452, 0.8111, 0.4718], ["O", 0.0595, 0.6053, 0.658], ["O", 0.4503, 0.0476, 0.5187], ["O", 0.3563, 0.3399, 0.88], ["O", 0.6406, 0.3694, 0.8547], ["Ta", 0.9576, 0.2598, 0.7815], ["O", 0.084, 0.4336, 0.8608], ["O", 0.8134, 0.3775, 0.4933], ["O", 0.6086, 0.5459, 0.7651], ["O", 0.0397, 0.4018, 0.5013], ["Ta", 0.6685, 0.662, 0.9205], ["O", 0.7229, 0.1802, 0.9007], ["O", 0.1652, 0.0697, 0.4788], ["O", 0.5669, 0.7105, 0.9583], ["O", 0.5728, 0.1443, 0.6871], ["O", 0.2551, 0.2261, 0.8158], ["Ta", 0.5195, 0.1631, 0.6348], ["Ta", 0.1316, 0.4421, 0.6189], ["Ta", 0.2553, 0.9622, 0.5177], ["O", 0.7143, 0.6807, 0.4961], ["O", 0.5323, 0.3958, 0.9311], ["Ta", 0.2601, 0.1785, 0.6031], ["O", 0.1283, 0.8705, 0.519], ["O", 0.671, 0.3654, 0.7235], ["O", 0.3274, 0.8368, 0.8166], ["Ta", 0.5293, 0.3031, 0.71], ["O", 0.4694, 0.986, 0.9349], ["O", 0.6244, 0.9742, 0.8721], ["Ta", 0.2766, 0.1689, 0.7626], ["O", 0.4107, 0.0877, 0.8068], ["O", 0.2378, 0.0873, 0.5577], ["O", 0.3277, 0.8951, 0.4719], ["O", 0.9989, 0.8252, 0.9132], ["O", 0.5634, 0.9322, 0.7879], ["O", 0.1706, 0.2114, 0.7211], ["O", 0.0636, 0.3709, 0.785], ["O", 0.8616, 0.3687, 0.8819], ["O", 0.0072, 0.0445, 0.6876], ["O", 0.4661, 0.4227, 0.8177], ["Ta", 0.9881, 0.4125, 0.9089], ["Ta", 0.9648, 0.019, 0.8219], ["O", 0.043, 0.1194, 0.7838], ["O", 0.8724, 0.8671, 0.9808], ["Ta", 0.5959, 0.0777, 0.9198], ["Ta", 0.3999, 0.9344, 0.7836], ["Ta", 0.8564, 0.9134, 0.9205], ["O", 0.3466, 0.2571, 0.4929], ["O", 0.7696, 0.7777, 0.9056], ["Ta", 0.13, 0.5101, 0.81], ["O", 0.5235, 0.0108, 0.6079], ["O", 0.9097, 0.2376, 0.6455], ["Ta", 0.5778, 0.7143, 0.5196], ["Ta", 0.5111, 0.9316, 0.5599], ["O", 0.8511, 0.979, 0.8671], ["O", 0.2691, 0.4874, 0.7902], ["O", 0.7519, 0.5553, 0.9463], ["O", 0.0923, 0.3637, 0.6665], ["O", 0.1962, 0.976, 0.9393], ["O", 0.9007, 0.196, 0.8328], ["O", 0.8642, 0.1451, 0.5642], ["O", 0.5406, 0.3708, 0.5097], ["O", 0.3412, 0.8582, 0.9778], ["O", 0.0179, 0.4446, 0.5816], ["Ta", 0.4785, 0.2292, 0.5197], ["O", 0.3586, 0.1291, 0.6438], ["O", 0.1125, 0.6814, 0.9645], ["O", 0.3548, 0.6214, 0.7315], ["O", 0.0882, 0.7049, 0.5731], ["O", 0.6628, 0.2026, 0.6082], ["O", 0.7527, 0.8172, 0.8213], ["O", 0.2304, 0.5665, 0.6104], ["Ta", 0.011, 0.7424, 0.5217], ["Ta", 0.3404, 0.8977, 0.9191], ["O", 0.1375, 0.748, 0.7167], ["Ta", 0.0442, 0.2093, 0.6835], ["O", 0.1783, 0.4677, 0.9364], ["Ta", 0.2528, 0.3296, 0.9233], ["Ta", 0.0945, 0.0958, 0.9227], ["Ta", 0.3421, 0.6924, 0.8577], ["O", 0.9235, 0.6008, 0.5203], ["O", 0.294, 0.7425, 0.6531], ["Ta", 0.8125, 0.2462, 0.602], ["O", 0.1255, 0.1391, 0.9828], ["Ta", 0.7563, 0.484, 0.7584], ["O", 0.8154, 0.5907, 0.7973], ["O", 0.2312, 0.3361, 0.5955], ["O", 0.8645, 0.5449, 0.719], ["O", 0.0705, 0.0539, 0.8675], ["O", 0.4278, 0.653, 0.8106], ["O", 0.1114, 0.8676, 0.63], ["Ta", 0.6897, 0.9775, 0.8202], ["O", 0.5372, 0.8519, 0.4984], ["O", 0.3362, 0.3143, 0.9693]]}, "structure_after_r2scan": {"lattice_angstrom": [[11.81, 0.0, 0.0], [0.0, 11.81, 0.0], [0.0, 0.0, 32.68]], "sites_fractional": [["In", 0.0005, 0.9874, 0.4562], ["In", 0.2299, 0.2051, 0.4474], ["In", 0.0464, 0.5127, 0.4508], ["In", 0.2399, 0.7504, 0.4452], ["In", 0.5046, 0.996, 0.4577], ["In", 0.7321, 0.2493, 0.4563], ["In", 0.4984, 0.4779, 0.4602], ["In", 0.7855, 0.7533, 0.4469], ["P", 0.1378, 0.3644, 0.4061], ["P", 0.3822, 0.1087, 0.4051], ["P", 0.1155, 0.8764, 0.4022], ["P", 0.3781, 0.6159, 0.4105], ["P", 0.62, 0.3759, 0.4073], ["P", 0.8747, 0.129, 0.4125], ["P", 0.6371, 0.8768, 0.41], ["P", 0.8877, 0.6052, 0.4059], ["In", 0.9951, 0.2482, 0.3627], ["In", 0.2486, 0.9961, 0.3601], ["In", 0.9953, 0.7448, 0.3602], ["In", 0.255, 0.5005, 0.3609], ["In", 0.4966, 0.2475, 0.3619], ["In", 0.755, 0.0058, 0.3628], ["In", 0.5029, 0.7504, 0.3641], ["In", 0.748, 0.4966, 0.3613], ["P", 0.125, 0.125, 0.3162], ["P", 0.375, 0.375, 0.3162], ["P", 0.125, 0.625, 0.3162], ["P", 0.375, 0.875, 0.3162], ["P", 0.625, 0.125, 0.3162], ["P", 0.875, 0.375, 0.3162], ["P", 0.625, 0.625, 0.3162], ["P", 0.875, 0.875, 0.3162], ["In", 0.0, 0.0, 0.271], ["In", 0.25, 0.25, 0.271], ["In", 0.0, 0.5, 0.271], ["In", 0.25, 0.75, 0.271], ["In", 0.5, 0.0, 0.271], ["In", 0.75, 0.25, 0.271], ["In", 0.5, 0.5, 0.271], ["In", 0.75, 0.75, 0.271], ["P", 0.125, 0.375, 0.2259], ["P", 0.375, 0.125, 0.2259], ["P", 0.125, 0.875, 0.2259], ["P", 0.375, 0.625, 0.2259], ["P", 0.625, 0.375, 0.2259], ["P", 0.875, 0.125, 0.2259], ["P", 0.625, 0.875, 0.2259], ["P", 0.875, 0.625, 0.2259], ["In", 0.0, 0.25, 0.1807], ["In", 0.25, 0.0, 0.1807], ["In", 0.0, 0.75, 0.1807], ["In", 0.25, 0.5, 0.1807], ["In", 0.5, 0.25, 0.1807], ["In", 0.75, 0.0, 0.1807], ["In", 0.5, 0.75, 0.1807], ["In", 0.75, 0.5, 0.1807], ["P", 0.125, 0.125, 0.1355], ["P", 0.375, 0.375, 0.1355], ["P", 0.125, 0.625, 0.1355], ["P", 0.375, 0.875, 0.1355], ["P", 0.625, 0.125, 0.1355], ["P", 0.875, 0.375, 0.1355], ["P", 0.625, 0.625, 0.1355], ["P", 0.875, 0.875, 0.1355], ["In", 0.9945, 0.0063, 0.0913], ["In", 0.2539, 0.2506, 0.0876], ["In", 0.9996, 0.5016, 0.0916], ["In", 0.2487, 0.75, 0.0906], ["In", 0.4904, 0.0119, 0.09], ["In", 0.7414, 0.2553, 0.0895], ["In", 0.4975, 0.5022, 0.0879], ["In", 0.7484, 0.7488, 0.0899], ["P", 0.1297, 0.3913, 0.045], ["P", 0.3841, 0.1393, 0.0402], ["P", 0.1226, 0.8815, 0.0491], ["P", 0.3609, 0.6218, 0.0411], ["P", 0.629, 0.3848, 0.04], ["P", 0.8718, 0.1342, 0.0452], ["P", 0.6172, 0.8794, 0.0485], ["P", 0.8806, 0.6269, 0.0452], ["In", 0.0088, 0.2571, 0.0039], ["In", 0.2416, 0.0094, 0.005], ["In", 0.9981, 0.7664, 0.0028], ["In", 0.1982, 0.547, 0.9935], ["In", 0.5033, 0.2892, 0.9857], ["In", 0.7538, 0.9939, 0.0065], ["In", 0.4727, 0.7756, 0.0059], ["In", 0.7946, 0.4748, 0.9997], ["Ta", 0.3525, 0.1544, 0.8581], ["O", 0.9214, 0.381, 0.9686], ["O", 0.5986, 0.1488, 0.9713], ["O", 0.8723, 0.9596, 0.6129], ["O", 0.8123, 0.3554, 0.7884], ["Ta", 0.8266, 0.9708, 0.5523], ["O", 0.7177, 0.9793, 0.9443], ["O", 0.6755, 0.1425, 0.8207], ["Ta", 0.2937, 0.7441, 0.7097], ["O", 0.9687, 0.6771, 0.853], ["Ta", 0.9818, 0.6588, 0.718], ["O", 0.2622, 0.0086, 0.7592], ["Ta", 0.0734, 0.6925, 0.9003], ["O", 0.4309, 0.7877, 0.8905], ["O", 0.8124, 0.3748, 0.5743], ["O", 0.4914, 0.169, 0.8858], ["O", 0.9013, 0.7541, 0.751], ["O", 0.1776, 0.6317, 0.8489], ["O", 0.8742, 0.0057, 0.5005], ["O", 0.3426, 0.8838, 0.5578], ["Ta", 0.9095, 0.4393, 0.5295], ["O", 0.4662, 0.6004, 0.5041], ["Ta", 0.1515, 0.699, 0.6244], ["Ta", 0.5058, 0.441, 0.8789], ["O", 0.3899, 0.8561, 0.7308], ["O", 0.9303, 0.7785, 0.6769], ["O", 0.4959, 0.3184, 0.6541], ["O", 0.5498, 0.7713, 0.5735], ["O", 0.5928, 0.1581, 0.4821], ["O", 0.3811, 0.5589, 0.8848], ["O", 0.5969, 0.5793, 0.8789], ["O", 0.9764, 0.5693, 0.9184], ["O", 0.0478, 0.5926, 0.7683], ["O", 0.225, 0.7714, 0.8994], ["O", 0.931, 0.2421, 0.7245], ["Ta", 0.9727, 0.9145, 0.653], ["O", 0.3256, 0.0027, 0.8745], ["O", 0.8265, 0.0121, 0.7893], ["Ta", 0.7483, 0.2551, 0.8536], ["O", 0.4335, 0.2173, 0.5765], ["O", 0.6714, 0.9604, 0.549], ["O", 0.1233, 0.1518, 0.6317], ["O", 0.4379, 0.4173, 0.7294], ["O", 0.2412, 0.1728, 0.9034], ["O", 0.1194, 0.6554, 0.4806], ["O", 0.0742, 0.2719, 0.9242], ["Ta", 0.4429, 0.5206, 0.7755], ["O", 0.9449, 0.0483, 0.9373], ["O", 0.8945, 0.8224, 0.5498], ["O", 0.4073, 0.2059, 0.7389], ["O", 0.9924, 0.8659, 0.8115], ["Ta", 0.8798, 0.7335, 0.8096], ["O", 0.9421, 0.8065, 0.4708], ["O", 0.0587, 0.5996, 0.6557], ["O", 0.4447, 0.0434, 0.5191], ["O", 0.3535, 0.3387, 0.8799], ["O", 0.6361, 0.3664, 0.8553], ["Ta", 0.9534, 0.2574, 0.7812], ["O", 0.0822, 0.4299, 0.862], ["O", 0.8089, 0.3746, 0.4922], ["O", 0.6042, 0.5438, 0.7641], ["O", 0.0362, 0.3985, 0.5006], ["Ta", 0.666, 0.6615, 0.9209], ["O", 0.7208, 0.1794, 0.9008], ["O", 0.1557, 0.0696, 0.479], ["O", 0.5651, 0.7115, 0.9586], ["O", 0.5657, 0.1389, 0.6864], ["O", 0.2508, 0.2239, 0.8153], ["Ta", 0.5133, 0.1596, 0.6339], ["Ta", 0.1236, 0.4436, 0.6193], ["Ta", 0.2472, 0.9619, 0.517], ["O", 0.7052, 0.6778, 0.4969], ["O", 0.5271, 0.3937, 0.932], ["Ta", 0.2543, 0.1787, 0.6022], ["O", 0.1214, 0.8689, 0.518], ["O", 0.6652, 0.3608, 0.7242], ["O", 0.3266, 0.8368, 0.8176], ["Ta", 0.525, 0.2971, 0.7098], ["O", 0.4679, 0.9834, 0.9354], ["O", 0.6232, 0.9737, 0.8721], ["Ta", 0.2703, 0.1645, 0.7621], ["O", 0.4075, 0.0844, 0.8078], ["O", 0.231, 0.0866, 0.557], ["O", 0.3213, 0.8965, 0.4713], ["O", 0.9962, 0.8232, 0.9135], ["O", 0.5624, 0.9312, 0.788], ["O", 0.1648, 0.2047, 0.72], ["O", 0.0585, 0.369, 0.7854], ["O", 0.8578, 0.3684, 0.8823], ["O", 0.0022, 0.0387, 0.6865], ["O", 0.4629, 0.4227, 0.818], ["Ta", 0.9832, 0.4124, 0.9098], ["Ta", 0.9633, 0.0168, 0.8221], ["O", 0.0423, 0.1187, 0.7845], ["O", 0.8702, 0.8682, 0.9809], ["Ta", 0.5931, 0.0759, 0.9195], ["Ta", 0.3981, 0.932, 0.7836], ["Ta", 0.8541, 0.9122, 0.9204], ["O", 0.3405, 0.2523, 0.4934], ["O", 0.7684, 0.7764, 0.9061], ["Ta", 0.1253, 0.5074, 0.8106], ["O", 0.5127, 0.0064, 0.6081], ["O", 0.9018, 0.2284, 0.6451], ["Ta", 0.5678, 0.7079, 0.5205], ["Ta", 0.4997, 0.9254, 0.5601], ["O", 0.8479, 0.9786, 0.8668], ["O", 0.2638, 0.487, 0.7904], ["O", 0.7477, 0.5562, 0.9479], ["O", 0.0835, 0.3591, 0.6659], ["O", 0.1928, 0.9753, 0.9395], ["O", 0.8973, 0.1939, 0.8327], ["O", 0.8627, 0.1341, 0.5635], ["O", 0.5351, 0.3682, 0.5093], ["O", 0.3375, 0.858, 0.9782], ["O", 0.0134, 0.443, 0.5809], ["Ta", 0.4737, 0.2267, 0.5192], ["O", 0.3515, 0.1335, 0.644], ["O", 0.1116, 0.6815, 0.9642], ["O", 0.355, 0.6178, 0.7301], ["O", 0.0888, 0.7023, 0.5714], ["O", 0.6582, 0.1958, 0.6076], ["O", 0.7524, 0.8149, 0.8213], ["O", 0.2293, 0.5626, 0.6094], ["Ta", 0.0074, 0.7381, 0.5203], ["Ta", 0.3375, 0.8964, 0.9192], ["O", 0.1362, 0.74, 0.717], ["Ta", 0.0384, 0.2042, 0.6822], ["O", 0.1723, 0.4678, 0.937], ["Ta", 0.2475, 0.3307, 0.9228], ["Ta", 0.0915, 0.0947, 0.9232], ["Ta", 0.3388, 0.6903, 0.8576], ["O", 0.9193, 0.5971, 0.5194], ["O", 0.2929, 0.7414, 0.6522], ["Ta", 0.8086, 0.2365, 0.6005], ["O", 0.123, 0.1362, 0.9834], ["Ta", 0.7524, 0.4813, 0.7579], ["O", 0.8089, 0.589, 0.7968], ["O", 0.2245, 0.3356, 0.5966], ["O", 0.8602, 0.5429, 0.7188], ["O", 0.0668, 0.0524, 0.8678], ["O", 0.4237, 0.6511, 0.8101], ["O", 0.1055, 0.8628, 0.6296], ["Ta", 0.6891, 0.9764, 0.8201], ["O", 0.5266, 0.8452, 0.499], ["O", 0.3299, 0.3157, 0.9691]]}, "definitions": "The barrier for holes is the channel's valence edge less the insulator's, and that for electrons is the insulator's conduction edge less the channel's. By our own rule, the glass's valence edge passes over one filled level for every 20 anions, which in oxides usually puts it 0.2 to 0.7 eV under the highest, and with nitrogen can put it further. Its conduction edge passes over up to as many empty levels that are spread over fewer than ten atoms.", "run_times": ["r²SCAN and HSE06 on the channel's crystal in our DFT code (8 atoms): 28 s on 16 vCPUs (AMD EPYC).", "melt, quench and vibrations of the glass with PET-MAD, 6 runs (98 atoms): 900 to 1,981 s each on 4 vCPUs (AMD EPYC, Intel Xeon).", "r²SCAN relaxation of the glass in our DFT code, 6 runs (98 atoms): 135 to 507 s each on 16 vCPUs (AMD EPYC, Intel Xeon).", "levels of the glass in our DFT code, once with HSE06 and twice with dielectric-dependent PBE0, 6 runs (98 atoms): 205 to 414 s each on 16 vCPUs (AMD EPYC).", "melt and quench of the insulator on the channel with PET-MAD, 10 runs (233 atoms): 892 to 2,651 s each on 16 vCPUs (AMD EPYC, Intel Xeon).", "r²SCAN relaxation of the stack in our DFT code, 10 runs (233 atoms): 179 to 417 s each on 16 vCPUs (AMD EPYC, Intel Xeon)."]}